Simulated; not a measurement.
{"formula": "Ba2HfSe2S2", "space_group": "I4/mmm", "property": "point defect", "of": {"defect": "N on S's site"}, "method": {"name": "HSE06 supercell at one k-point, with the atoms held where r²SCAN+rVV10 left them after a search in PBEsol, and corrected for its size", "program": "VASP 6.6.1, with our DFT code for the band gap and the permittivities, and pydefect 0.10.1 for the correction", "known_error": "Only two deep acceptors' levels were checked, which were 0.06 and 0.13 eV deeper than measured; it binds localised holes less deeply than our study in r²SCAN, by up to 2 eV in the widest gaps."}, "notes": ["Charges from +3 to −1 were calculated, in a supercell of 56 atoms whose images lie 9.9 Å apart. There, at one mean-value k-point, away from Γ, VASP relaxed 14 defect structures with PBEsol, and then, with r²SCAN+rVV10, the best at each charge that the defect held. A relaxation stops, often at its first step in the second functional, once it is predicted to gain under 4 meV more in the first or 8 meV in the second, and that gain is counted. One that runs out of steps may have up to 50 meV left. The size correction (after Kumagai and Oba) uses a static permittivity of 17 to 30 by axis.", "The remaining notes are on the crystal's structure and ground state.", "With spin–orbit coupling a gap in r²SCAN+rVV10 is usually too narrow, so it needn't be nearer the real one than the gap without."], "caution": "Some of these results are doubtful; see the notes after them.", "values": {"host_band_gap_eV": 1.41, "stable_charges": null, "transition_levels": [{"charges": "+2/0", "above_valence_band_eV": null, "below_conduction_band_eV": null}, {"charges": "0/-1", "above_valence_band_eV": 0.41, "below_conduction_band_eV": 1.0}]}, "structure": {"cell": {"a": 4.939, "c": 16.352}, "sites": [["Ba", "4e", 0, 0, 0.3611], ["Hf", "2a", 0, 0, 0], ["Se", "4e", 0, 0, 0.1644], ["S", "4c", 0, 0.5, 0]], "relaxed_in": "r²SCAN+rVV10", "starting_structure": "a calculated one from the Alexandria database"}, "ground_state": {"method": "r²SCAN+rVV10", "program": "our DFT code", "energy_above_hull_meV_per_atom": 0, "magnetic_order": "none"}, "notes_on_the_results": {"notes": ["VASP then ran HSE06 on five of the defect's structures and on the perfect cell, with the atoms held. Those are the states that were stable in r²SCAN or might become so, and the hybrid hasn't tested any other charge. The valence-band top is the perfect cell's highest level, moved by r²SCAN's step from its k-point to the true top, and the gap of 1.4 eV is HSE06's by our DFT code. These values leave out spin–orbit coupling, which narrows the ground state's gap by 0.11 eV.", "At a charge of +1 it was run only without spin, between two states that have spin. So a lower state there may have been missed, and the level that skips it isn't settled.", "As the Fermi level rises through the gap, the defect's charge seems to go from +2 to 0, then −1. (+2/0) isn't settled, and came out 0.21 eV above the valence-band top and 1.20 eV below the conduction-band bottom. It takes more than one electron at once (negative U), and there the charge +1 lies 0.16 eV higher. (0/−1) lies 0.41 eV above the valence-band top and 1.00 eV below the conduction-band bottom.", "Counting from the valence-band top, the study from r²SCAN+rVV10's energies, in the same gap, has (0/−1) at 0.61 eV. That study's energy at a charge of 0 isn't plain r²SCAN's, whose self-interaction tends to spread a carrier. The trapped hole's energy is taken from its orbital, as calculated in the same structure without that carrier.", "At a charge of −1, it has 2 Hf at 2.01 Å and 4 Ba at 3.33 to 3.41 Å, where S had 2 Hf at 2.47 Å and 4 Ba at 3.36 Å. At a charge of 0, with one unpaired electron and 76% of the atoms' spin on one S and one Se, it has 2 Hf at 1.99 Å and 4 Ba at 3.36 to 3.42 Å, where S had 2 Hf at 2.47 Å and 4 Ba at 3.36 Å. At a charge of +2, with one unpaired electron and 69% of the atoms' spin on one N and one S, it has 1 S at 1.66 Å, 1 Hf at 2.08 Å and 2 Ba at 2.80 Å, where S had 2 Hf at 2.47 Å and 4 Ba at 3.36 Å (of which 2 Ba are now 5.05 Å away and 1 Hf is now 4.13 Å away), and lies 2.0 Å off the site.", "At a charge of +2, HSE06 leaves a force of 0.8 eV/Å, net of any in the perfect cell, on an atom, so that state might gain up to some tenths of an eV by relaxing. With self-interaction taken out, the study in r²SCAN traps a hole 0.61 eV from the valence-band top, at a charge of 0. Methods can differ by half an eV or more on such a carrier, even on one structure.", "That near the valence-band top, and at so high a charge, (+2/0) may not lie in the gap at all, given the error of the correction for the cell's size.", "At a charge of +2 it has moved so far that it is really an interstitial beside a vacancy. Only the nearest neighbours are listed, so longer bonds may be left out.", "No starting structure put a second hole into the first one's distortion, so a state with two may lie lower than any here, which would deepen its level or add one.", "The remaining notes are on the crystal's structure and ground state.", "At its size, the gap in r²SCAN+rVV10 is typically 20 to 40% too narrow, by our tests, and can be under half the real one."]}, "run_times": {"this_property": ["Our DFT code, r²SCAN single point, 2 runs (7 atoms): 9 s (75 k-points) and 11 s (243 k-points) on 4 vCPUs (AMD EPYC).", "Our DFT code, r²SCAN single point with band energies, 2 runs (7 atoms, 147 k-points): 10 s (bands at 7 k-points) and 16 s (bands at 65 k-points) on 4 vCPUs (AMD EPYC).", "Our DFT code, HSE06 single point with band energies (7 atoms, 72 k-points, bands at 1 k-point): 33 s on 16 vCPUs (AMD EPYC).", "Our DFT code, r²SCAN single point with band energies (7 atoms, 147 k-points, bands at 4 k-points): 15 s on 4 vCPUs (Intel Xeon).", "Our DFT code, r²SCAN DFPT Γ-point phonons, permittivity and Born charges with their ground state (7 atoms, 147 k-points, further k-points of its own for the field's response): 24 s on 16 vCPUs (AMD EPYC).", "pydefect, finite-size charge corrections, 23 runs: 2 to 5 s each on 4 vCPUs, summing to 66 s.", "Its runs, timed or not, include those on the perfect crystal, and the semilocal search for the defect's structures."]}}